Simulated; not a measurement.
{"formula": "Sr6BiAl(BO3)6", "space_group": "R-3", "property": "Bader charges", "method": {"name": "r²SCAN, with Bader's analysis of the density", "program": "our DFT code", "known_error": "In our tests on over 100 crystals, our DFT code's and VASP's mean charges of an element differed by 0.01 e in the median, and by about 0.3 e at most, in perchlorates, where our DFT code's match a calculation with all the electrons."}, "notes": ["Sites are numbered by element in the order of the structure's list, and are given only where an element's atoms differ by 0.05 e or more.", "A Bader charge is not an oxidation state: in a salt it's usually smaller, and in an alloy it also counts how the atoms share the space.", "Our own script averages the atoms' charges, and gives any maximum of the density on a bond between two like atoms of a non-metal or metalloid to those atoms.", "The values leave out spin–orbit coupling.", "The remaining notes are on the crystal's structure and ground state.", "With spin–orbit coupling a gap in r²SCAN is usually too narrow, so it needn't be nearer the real one than the gap without."], "values": {"mean_charges_e": {"Sr": 1.66, "Bi": 2.03, "Al": 2.61, "B": 2.39, "O": -1.61}, "charges_of_unlike_sites_e": {"O1": -1.62, "O2": -1.55, "O3": -1.65}, "mean_basin_volumes_Å3": {"Sr": 16.4, "Bi": 17.1, "Al": 3.2, "B": 1.6, "O": 14.8}}, "structure": {"cell": {"a": 12.234, "c": 9.146}, "sites": [["Sr", "18f", 0.0419, 0.472, 0.3039], ["Bi", "3a", 0, 0, 0], ["Al", "3b", 0, 0, 0.5], ["B", "18f", 0.0572, 0.1914, 0.2471], ["O", "18f", 0.0073, 0.2619, 0.1965], ["O", "18f", 0.0322, 0.866, 0.1572], ["O", "18f", 0.0386, 0.1485, 0.3896]], "relaxed_in": "r²SCAN", "starting_structure": "a calculated one from the Materials Cloud three-dimensional crystals database, as copied in the data set Massive Atomic Diversity"}, "ground_state": {"method": "r²SCAN", "program": "our DFT code", "energy_above_hull_meV_per_atom": 0, "magnetic_order": "none"}, "notes_on_the_results": {"notes": ["The remaining notes are on the crystal's structure and ground state.", "Without spin–orbit coupling, a wide gap in r²SCAN of an oxide of Bi is typically within about 10% of the measured edge of absorption."]}, "run_times": {"this_property": ["Our DFT code, r²SCAN single point with Bader charges (32 atoms, 100 k-points): 12 s on 16 vCPUs (AMD EPYC)."]}}